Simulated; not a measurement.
{"formula": "Hf2N2S", "space_group": "Immm", "property": "point defect", "of": {"defect": "C on N's site"}, "method": {"name": "HSE06 supercell at one k-point, with the atoms held where r²SCAN left them after a search in PBEsol, and corrected for its size", "program": "VASP 6.6.1, with our DFT code for the band gap and the permittivities, and pydefect 0.10.1 for the correction"}, "notes": ["Charges from +3 to −1 were calculated, in a supercell of 60 atoms whose images lie 10.7 Å apart. There, at one mean-value k-point, away from Γ, VASP relaxed 17 defect structures with PBEsol, and then, with r²SCAN, the best at each charge that the defect held. A relaxation stops, often at its first step in the second functional, once it is predicted to gain under 4 meV more in the first or 8 meV in the second, and that gain is counted. One that runs out of steps may have up to 50 meV left. The size correction (after Kumagai and Oba) uses a static permittivity of 11 to 45 by axis.", "Only the nearest neighbours are listed, so longer bonds may be left out.", "The remaining notes are on the crystal's structure and ground state.", "A real form can lie above another if it is made at high pressure or temperature. DFT can also misrank two forms, as r²SCAN puts rutile above anatase, and hcp Co above bcc.", "The gap in r²SCAN is typically 20 to 30% too narrow, by our tests."], "caution": "Some of these results are doubtful; see the notes after them.", "structure": {"cell": {"a": 3.504, "b": 4.13, "c": 11.454}, "sites": [["Hf", "4i", 0, 0, 0.174], ["N", "4j", 0.5, 0, 0.2786], ["S", "2b", 0, 0.5, 0.5]], "relaxed_in": "r²SCAN", "starting_structure": "a calculated one from the Materials Project"}, "values": {"host_band_gap_eV": 3.2, "stable_charges": [3, -1], "transition_levels": [{"charges": "+3/-1", "above_valence_band_eV": 0.77, "below_conduction_band_eV": 2.43}]}, "ground_state": {"method": "r²SCAN", "program": "our DFT code", "energy_above_hull_meV_per_atom": 44, "magnetic_order": "none"}, "notes_on_the_results": {"notes": ["VASP then ran HSE06 on five of the defect's structures and on the perfect cell, with the atoms held. Those are the states that were stable in r²SCAN or might become so, and the hybrid hasn't tested any other charge. The valence-band top is the perfect cell's highest level, moved by r²SCAN's step from its k-point to the true top, and the gap of 3.2 eV is HSE06's by our DFT code. These values leave out spin–orbit coupling, which hardly changes the ground state's gap.", "As the Fermi level rises through the gap, the defect's charge goes from +3 to −1. (+3/−1) lies 0.77 eV above the valence-band top and 2.43 eV below the conduction-band bottom. It takes more than one electron at once (negative U), and there the charge +2 lies 0.16 eV higher, +1 lies 0.90 eV higher and 0 lies 0.40 eV higher.", "Counting from the valence-band top, the study from r²SCAN's energies, in the same gap, has (+3/−1) at 0.68 eV.", "At a charge of −1, it has 4 Hf at 2.12 Å, where N had 4 Hf at 2.13 Å. At a charge of +3, it has 1 N at 1.33 Å and 2 Hf at 2.20 Å, where N had 4 Hf at 2.13 Å (of which 2 Hf are now 2.43 to 2.77 Å away), and lies 0.6 Å off the site, and one N atom has moved 0.9 Å towards the defect's site.", "HSE06 often makes so wide a gap too narrow, by a few tenths of an eV or, in the widest, by over 2 eV, so levels may lie further from one edge or both than is given, and one just inside the true gap may be missed.", "The remaining notes are on the crystal's structure and ground state.", "The crystal lies 44 meV per atom above another structure of this formula, one built by analogy with a form of Zr₂N₂S, in space group P6_3/mmc."], "on_the_method": {"known_error": "Only two deep acceptors' levels were checked, which were 0.06 and 0.13 eV deeper than measured."}}, "run_times": {"this_property": ["Our DFT code, r²SCAN single point (5 atoms, 144 k-points): 6 s on 4 vCPUs (AMD EPYC).", "Our DFT code, HSE06 single point with band energies (5 atoms, 144 k-points, bands at 3 k-points): 44 s on 16 vCPUs (AMD EPYC).", "Our DFT code, r²SCAN single point with band energies (5 atoms, 243 k-points, bands at 4 k-points): 6 s on 4 vCPUs (AMD EPYC).", "Our DFT code, r²SCAN DFPT Γ-point phonons, permittivity and Born charges with their ground state (5 atoms, 200 k-points, further k-points of its own for the field's response): 25 s on 16 vCPUs (AMD EPYC).", "pydefect, finite-size charge corrections, 26 runs: 2 to 6 s each on 4 vCPUs (AMD EPYC), summing to 61 s.", "Its runs, timed or not, include those on the perfect crystal, and the semilocal search for the defect's structures."]}}